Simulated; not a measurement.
{"formula": "Ba4Nb2O9", "space_group": "P-3m1", "property": "orbital make-up of the electronic states", "method": {"name": "r²SCAN, with Löwdin's projections of the states", "program": "our DFT code", "known_error": "In our tests on 61 crystals, our DFT code and VASP agreed within 0.05 eV on a centre and 1 point on a share nine times in ten, but another choice of orbitals often changes a share by 10 to 60% of itself, and typically moves a centre by 0.1 eV, or by 0.3 for an early metal's d and 0.7 for a metal's p."}, "notes": ["Our DFT code projects the states on free atoms' orbitals, made orthogonal by Löwdin's method, and our own script averages over energy, so counts and shares are approximate.", "A shell's centre is the mean energy of the middle 80% of its filled states, over all its element's atoms, and its marks are the means around their 10% and 90% points. Its count includes its share of the bonds, so a formally empty shell has one too.", "What a shell has below the lowest energy that is counted, as in the 2s bands of N, O and F, is left out, so its count can be short.", "Energies are from the valence-band top, and states are counted down to −12 eV, or −17 for Ba 5p. A shell may have gaps between its marks, so its centre is a mean and needn't be a level. Weight in a distant band can pull a mark far out, and the centre too.", "The shares of the highest filled and the lowest empty state are means over any states that are degenerate with them. Those within 0.3 eV can differ, since a flatter band nearby can outweigh that state.", "The rest of the states lies in shells that aren't named, such as most elements' outer s, or in no orbital, as between the atoms. Most metals' empty p shells aren't projected on, so their neighbours' counts and shares take in part of that weight.", "The empty d shell of Ba is projected on for the shares, and not for the counts.", "The d shell of Ba is wide enough to take in part of the neighbours' states, so its weight in the filled states can be too high.", "These states are calculated without spin–orbit coupling, which would split Ba 5p.", "The remaining notes are on the crystal's structure and ground state.", "In a wide-gap oxide of Ti, V, Nb, Ta, Mo or W, the gap in r²SCAN is typically 0 to 15% below the measured edge of absorption, by our tests."], "caution": "The crystal's structure or ground state is in some doubt; see the notes after the results.", "values": {"filled_shells": {"Ba 5p": {"electrons_per_atom": 5.9, "centre_eV": -10.73, "lower_mark_eV": -11.3, "upper_mark_eV": -9.5}, "Nb 4d": {"electrons_per_atom": 2.6, "centre_eV": -3.12, "lower_mark_eV": -4.1, "upper_mark_eV": -2.4}, "O 2p": {"electrons_per_atom": 5.1, "centre_eV": -1.71, "lower_mark_eV": -3.5, "upper_mark_eV": -0.4}}, "shares_within_0.3_eV_of_the_valence_band_top_percent": {"O 2p": 96, "Ba 5d": 2, "the rest": 2}, "shares_within_0.3_eV_of_the_conduction_band_bottom_percent": {"Nb 4d": 56, "Ba 5d": 27, "O 2p": 10, "the rest": 7}, "shares_of_the_highest_filled_state_percent": {"O 2p": 99, "the rest": 1}, "shares_of_the_lowest_empty_state_percent": {"Nb 4d": 53, "Ba 5d": 33, "O 2p": 6, "the rest": 8}}, "structure": {"cell": {"a": 5.941, "c": 8.32}, "sites": [["Ba", "1a", 0, 0, 0], ["Ba", "1b", 0, 0, 0.5], ["Ba", "2d", "1/3", "2/3", 0.2539], ["Nb", "2d", "1/3", "2/3", 0.8375], ["O", "3e", 0.5, 0, 0], ["O", "6i", 0.1747, 0.8253, 0.7251]], "relaxed_in": "r²SCAN", "starting_structure": "a calculated one from the Materials Project"}, "ground_state": {"method": "r²SCAN", "program": "our DFT code", "energy_above_hull_meV_per_atom": 26, "magnetic_order": "none"}, "notes_on_the_results": {"notes": ["The highest energy at which Ba 5p holds most of the states is −10.08 eV, and the next band begins 6.10 eV above that.", "The remaining notes are on the crystal's structure and ground state.", "The crystal lies 26 meV per atom above another structure of this formula, one from the Materials Project in space group P6_3/m."]}, "run_times": {"this_property": ["Our DFT code, r²SCAN single point with density of states, 2 runs (15 atoms, 75 k-points, 847-point k-mesh for the density of states): 12 to 14 s each on 16 vCPUs (AMD EPYC).", "Of these, the runs added for the analysis of the shells (methods run: r²SCAN) used 3.7 vCPU-minutes.", "Of these, the runs added for the analysis of the band edges (methods run: r²SCAN) used 3.2 vCPU-minutes.", "A calculation may also rest on runs that weren't added for it."]}}